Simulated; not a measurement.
{"formula": "BaZrS3", "space_group": "Pnma", "property": "an insulator's band gap by Slater's half-occupation idea, a semilocal stand-in for GW", "method": {"name": "the DFT-1/2 method, starting from the crystal as relaxed in r²SCAN+rVV10", "program": "VASP 6.6.1; Quantum ESPRESSO 7.5 for the free atoms' tabulated potentials", "run_in": "PBEsol-1/2", "in_general": "Ferreira, Marques and Teles's method (2008) adds to PBEsol the change in an atom's potential on losing half an electron, cut off to give the widest gap. It is self-consistent, without spin–orbit coupling. Against Tran and Blaha's measured gaps (2017), ours average 0.3 eV too wide for 32 semiconductors (at worst 1.0), and too narrow for five wide-gap oxides (0.5), seven wide-gap halides (1.0), and copper(I) oxide and halides (0.9). Quantum ESPRESSO's atomic code gives that change in the potential, and VASP the levels. Our own scripts trim the change, add it to the PAW data, choose the shells and radii, and find the band edges.", "caveats": ["Its base functional and its rule for d shells were kept here partly because the alternatives overshot measured gaps further, and this crystal may have been among those compared."]}, "structure": {"cell": {"a": 7.098, "b": 9.993, "c": 7.011}, "sites": [["Ba", "4c", 0.0467, 0.25, 0.4902], ["Zr", "4a", 0, 0, 0], ["S", "4c", 0.4951, 0.25, 0.5633], ["S", "8d", 0.2105, 0.533, 0.7105]], "relaxed_in": "r²SCAN+rVV10", "starting_structure": "a calculated one from the Materials Project"}, "values": {"band_gap_in_PBEsol-1/2_in_eV": 2.16, "excess_of_the_least_direct_gap_over_the_band_gap_in_PBEsol-1/2_in_eV": 0.09}, "notes_on_the_results": {"notes": ["Band gap in PBEsol-1/2, by VASP, on the structure that r²SCAN+rVV10 gave: 2.16 eV, indirect, from the zone-boundary point k = (0.5, 0, 0.5) to Γ. The least direct gap is 2.25 eV, at the zone-boundary point k = (0.5, 0, 0.5). Here k is in the reciprocal axes of the conventional cell.", "In plain PBEsol, the valence top's projection on the atoms' orbitals is 95% S p. Half an electron was taken from S 3p.", "The radius was scanned on a coarser k-mesh, where plain PBEsol gives a gap of 0.85 eV. With S 3p's potential cut off at 1.57, 1.83 and 2.14 Å, the gap is 1.96, 2.12 and 1.92 eV, so 1.82 Å was taken, at the peak of a curve through those.", "With the correction, the projection is 95% S p at the valence top, and 88% Zr d and 10% S d at the conduction bottom.", "Band gap in r²SCAN+rVV10 itself, by our DFT code in the ground state: 1.33 eV, direct, at Γ."]}, "run_times": {"this_calculation": ["VASP, PBEsol-1/2 ground state and band-edge search, with the coarser runs that choose the correction (20 atoms, 24 k-points): 9.1 min on 16 vCPUs (AMD EPYC)."]}}